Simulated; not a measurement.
{"formula": "Y4PtZn2Al", "space_group": "R-3m", "property": "orbital make-up of the electronic states", "method": {"name": "r²SCAN, with Löwdin's projections of the states", "program": "our DFT code", "known_error": "In our tests on 61 crystals, our DFT code and VASP agreed within 0.05 eV on a centre and 1 point on a share nine times in ten, but another choice of orbitals often changes a share by 10 to 60% of itself, and typically moves a centre by 0.1 eV, or by 0.3 for an early metal's d and 0.7 for a metal's p."}, "notes": ["Our DFT code projects the states on free atoms' orbitals, made orthogonal by Löwdin's method, and our own script averages over energy, so counts and shares are approximate.", "A shell's centre is the mean energy of the middle 80% of its filled states, over all its element's atoms, and its marks are the means around their 10% and 90% points. Its count includes its share of the bonds, so a formally empty shell has one too.", "In our tests against measurement (in arXiv:1505.05245 and arXiv:2007.11150), r²SCAN put the d states of Zn and Cd 1.6 to 3.2 eV too high.", "Energies are from the Fermi level, and states are counted down to −12 eV, or −17 for Y 4d, Zn 3d and Al 3p. A shell may have gaps between its marks, so its centre is a mean and needn't be a level. Weight in a distant band can pull a mark far out, and the centre too.", "Densities of states are of both spins, and are converged to about 5%, except beside narrow peaks and in dips. Those at the Fermi level are averaged over about 0.1 eV, so beside a steep edge they take in its tail.", "The rest of the states lies in shells that aren't named, such as most elements' outer s, or in no orbital, as between the atoms. Most metals' empty p shells aren't projected on, so their neighbours' counts and shares take in part of that weight.", "The d shell of Y is wide enough to take in part of the neighbours' states, so its weight in the filled states and at the Fermi level can be too high.", "These states are calculated without spin–orbit coupling, which would split Pt 5d."], "values": {"filled_shells": {"Y 4d": {"electrons_per_atom": 2.3, "centre_eV": -2.17, "lower_mark_eV": -4.8, "upper_mark_eV": -0.3}, "Pt 5d": {"electrons_per_atom": 9.0, "centre_eV": -3.59, "lower_mark_eV": -4.0, "upper_mark_eV": -2.9}, "Zn 3d": {"electrons_per_atom": 9.9, "centre_eV": -7.4, "lower_mark_eV": -7.4, "upper_mark_eV": -7.4}, "Al 3p": {"electrons_per_atom": 2.6, "centre_eV": -1.99, "lower_mark_eV": -4.7, "upper_mark_eV": -0.7}}, "states_at_the_fermi_level_per_eV_per_atom": 0.47, "mean_states_per_eV_per_atom_in_ranges_from_the_fermi_level": {"−1.5 to 0 eV": 0.56, "−0.3 to 0 eV": 0.53, "0 to 0.3 eV": 0.45, "0 to 1.5 eV": 0.74}, "shares_at_the_fermi_level_percent": {"Y 4d": 64, "Al 3p": 8, "Pt 5d": 4, "Zn 3d": 1, "the rest": 23}, "states_at_the_fermi_level_per_eV_per_atom_of_its_element": {"Y 4d": 0.6, "Pt 5d": 0.15, "Zn 3d": 0.01, "Al 3p": 0.32}}, "structure": {"cell": {"a": 5.026, "c": 24.531}, "sites": [["Y", "6c", 0, 0, 0.12], ["Y", "6c", 0, 0, 0.3709], ["Pt", "3a", 0, 0, 0], ["Zn", "6c", 0, 0, 0.2431], ["Al", "3b", 0, 0, 0.5]], "relaxed_in": "r²SCAN", "starting_structure": "a calculated one from the Alexandria database"}, "ground_state": {"method": "r²SCAN", "program": "our DFT code", "energy_above_hull_meV_per_atom": 24, "magnetic_order": "none"}, "notes_on_the_results": {"notes": ["Within 1.5 eV of the Fermi level the density of states, per eV and atom and averaged over about 0.1 eV, is highest (1.30) at the upper end of that range. Within 1.5 eV of the Fermi level it is lowest (0.43) at −0.75 eV."]}, "run_times": {"this_property": ["Our DFT code, r²SCAN single point with density of states (8 atoms, 8×8×8 k-mesh, 15×15×15 k-mesh for the density of states): 18 s on 16 vCPUs (AMD EPYC)."]}}